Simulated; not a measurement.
{"material": "A free film of monoclinic (P2₁/c) ZrO2 with (011) faces, 8 layers of cations thick, at its crystal's own lattice, with 2 × (H2O taken up) on each face of the cell", "series": ["A free film of monoclinic (P2₁/c) ZrO2 with (011) faces, 8 layers of cations thick, at its crystal's own lattice, with both faces ended alike. What changes is the ending.", "A free film of a compound in the phase monoclinic (P2₁/c) with (011) faces, 8 layers of cations thick, at its crystal's own lattice, with 2 × (H2O taken up) on each face of the cell. What changes is the compound.", "A free film of monoclinic (P2₁/c) ZrO2 with (011) faces, 8 layers of cations thick, at its crystal's own lattice, with n × (H2O taken up) on each face of the cell. What changes is the number n.", "A free film of ZrO2 with faces that come from the fluorite cube's {110}, 8 layers of cations thick, at its crystal's own lattice, with 2 × (H2O taken up) on each face of the cell. What changes is the phase and its face."], "method": "Plane-wave PAW DFT in VASP 6.6.1, with static nuclei and a 600 eV cutoff, on a neutral periodic film of Zr16O36H8 with 14 Å of vacuum and a dipole correction. It was cut from the crystal's r²SCAN+rVV10 structure (indexed on a cell of 5.130, 5.234 and 5.291 Å at 90.0°, 99.1° and 90.0°), with a face of 5.130 × 7.442 Å at 83.5°. Energies are on a 3×1 k-mesh that is shifted off Γ. Levels are on a 2×2 one with Γ, which can miss a band's edge, and so are HSE06's energies, as differences from r²SCAN+rVV10's. One-shot HSE06 is HSE06's energy and levels on r²SCAN+rVV10's orbitals, without self-consistency. There is no vibrational energy, substrate or electrode. The learned potential PET-MAD, with an electrostatic term of ours, relaxed 603 arrangements of a face on 1 cut of the crystal, with the inside held, and then 48 whole films. With its steps, r²SCAN+rVV10 relaxed 4 structures, and this is the lowest that keeps the phase. The others ended +0.10, +0.15 and +0.15 eV from it. No larger cell was searched, and no other phase unless the film fell into it. Every atom was free, with no symmetry. The other functionals' values are single points on that structure and on its crystal's. By our own marks, a film keeps its phase if at most a twentieth of its middle layers' bonds break, as few are new, and as vectors they lie within 0.42 Å of the crystal's on average. A bond that moves by over 1.2 Å counts as broken.", "known_errors": ["r²SCAN+rVV10's adsorption energies of water, with no vibrations, against 10 heats measured on oxides' powders: 39% off on average (our mark is 25%), and 10 are too large in size; the changes between them are 59% off (mark 50%), and 26 of 33 go the right way. This missed our marks.", "r²SCAN+rVV10's adsorption energies of water and ammonia, with no vibrations, against 6 from thermal desorption off single faces of TiO2 and MgO: 24% off on average (our mark is 25%), and 5 are too large in size; the changes between them are 40% off (mark 50%), and 6 of 6 go the right way. This met our marks.", "r²SCAN+rVV10's surface energies with water, against 7 measured on powders: 62% off on average (our mark is 25%), and 0 are too large in size; the changes between them are 92% off (mark 50%), and 13 of 17 go the right way. This missed our marks.", "The crystals' ionisation energies in HSE06, one-shot or self-consistent, against 9 from photoemission on oxides and GaN: 7% off on average (our mark is 10%), and 3 are too large in size; the changes between them are 71% off (mark 50%), and 24 of 27 go the right way. This missed our marks.", "A search with twice the effort, from another seed, found a lower form, by over 0.02 J/m², in 3 of 34 films with an ending or moved ions that keep their phase. The largest gain was 0.09 J/m², or 8% of their mean surface energy.", "The records give the forms so found, but a film with no such start may have missed as much.", "With hydrogen on the faces, the levels depend on which of several nearly tied arrangements is lowest. In 33 of our first 94 watered films with several forms, those within 0.1 eV of each other differed by over 0.5 eV in the vacuum's step, and by up to 1.9 eV, or 30% of an ionisation energy.", "In PBEsol, Quantum ESPRESSO's energies for each area differ from VASP's by 1.1% on average, in 82 of our bare films.", "On average over the 319 of our bare ZrO2 films that had both, one-shot HSE06 differs from self-consistent HSE06 by 0.2% in the energy for each area, +0.05 eV (+0.6%) in the ionisation energy and +0.12 eV (+2.4%) in the gap."], "thickness_at_the_crystal's_density_nm": 1.48, "r²SCAN+rVV10_phase": "Of the 78 bonds that its middle has as cut, it has broken 0, and it has made 0 new. As vectors they lie 0.07 Å from the crystal's. The coordination there is 6.7. So it keeps its phase.", "energies": {"about": "The film's energy over that of its crystal and the gases, for the area of its two faces, so it's their mean. The cell takes up 4 H2O, as free molecules at 0 K.", "surface_energy_J_per_m2": {"r²SCAN+rVV10": 0.264, "r²SCAN": 0.149, "PBEsol": 0.155, "LDA": 0.081, "one-shot HSE06": 0.145, "spread_as_percent_of_the_main_value": 69}, "the_compound's_usual_phase": "monoclinic (P2₁/c)", "the_film's_energy_over_that_phase's_crystal_and_the_gases_meV_per_cation": {"r²SCAN+rVV10": 78.0, "r²SCAN": 44.1, "PBEsol": 45.9, "LDA": 24.0, "one-shot HSE06": 43.0}, "coverage": "5.27 × (H2O taken up) per nm²", "energy_of_the_change_from_the_bare_film_eV": {"for": "each (H2O taken up)", "r²SCAN+rVV10": -1.821, "r²SCAN": -1.705, "PBEsol": -1.58, "LDA": -1.904, "one-shot HSE06": -1.587, "methods_agree_on_the_sign": "yes"}}, "r²SCAN+rVV10_stress": {"about": "The film's stress beyond its crystal's, as the mean of its two faces. It's positive where a face would shrink, and x is along the cell's first axis.", "surface_stress_N_per_m": {"xx": -1.29, "yy": -0.02, "xy": 0.66}}, "levels_eV": {"the_top's_vacuum_over_the_bottom's": {"r²SCAN+rVV10": -0.01, "r²SCAN": -0.01, "PBEsol": -0.01, "LDA": -0.01}, "about_the_edges": "Against the vacuum beside each face. The film's own edges are its last filled and first empty levels, wherever in the film they lie. The crystal's edges are those of the bulk, placed by the mean potential at the middle layers' cations, so they leave out surface states and confinement.", "the_film's_own_edges": {"r²SCAN+rVV10": {"top": {"ionisation_energy": 6.76, "electron_affinity": 2.47}, "bottom": {"ionisation_energy": 6.77, "electron_affinity": 2.48}, "gap": 4.29}, "one-shot HSE06": {"top": {"ionisation_energy": 7.5, "electron_affinity": 2.03}, "bottom": {"ionisation_energy": 7.51, "electron_affinity": 2.04}, "gap": 5.46}}, "the_crystal's_edges": {"r²SCAN+rVV10": {"top": {"ionisation_energy": 6.72, "electron_affinity": 2.58}, "bottom": {"ionisation_energy": 6.73, "electron_affinity": 2.59}, "gap": 4.15}, "one-shot HSE06": {"top": {"ionisation_energy": 7.45, "electron_affinity": 2.14}, "bottom": {"ionisation_energy": 7.46, "electron_affinity": 2.15}, "gap": 5.31}}, "change_in_the_crystal's_ionisation_energy_from_the_bare_film_as_the_faces'_mean": {"r²SCAN+rVV10": 0.44, "one-shot HSE06": 0.44, "methods_agree_on_the_sign": "yes"}}, "r²SCAN+rVV10_structure": {"about": "Coordinations are Hoppe's effective ones, with their weighted bond lengths. An anion's charge is Bader's, with its hydrogens'. A face's anions are those down to 1.2 Å under its outer layer of cations.", "space_group_within_0.05_A": "P-1", "its_cut_leaves_two_like_faces": true, "the_crystal": {"coordination": 6.7, "bond_A": 2.143, "bader_charge_e": 2.67, "anions": ["4 O on 3 cations at 2.10 Å, -1.31 e", "4 O on 4 cations at 2.21 Å, -1.36 e"]}, "layers_of_cations_from_the_top": {"coordination": [6.0, 6.7, 6.7, 6.7, 6.7, 6.7, 6.7, 6.0], "bond_A": [2.108, 2.135, 2.141, 2.14, 2.14, 2.141, 2.135, 2.108], "bader_charge_e": [2.68, 2.68, 2.67, 2.67, 2.67, 2.67, 2.68, 2.68]}, "spacings_between_them_A": [1.566, 2.127, 1.578, 2.142, 1.577, 2.128, 1.565], "their_changes_from_the_crystal's_percent": [0.9, -0.9, 1.7, -0.2, 1.6, -0.8, 0.9], "each_face's_anions_and_any_foreign_ones_inside": {"top": ["3 O on 3 cations at 2.10 Å, -1.32 e", "2 OH on 1 cation at 2.00 Å, -0.67 e", "1 OH on 2 cations at 2.15 Å, -0.68 e", "1 OH on 3 cations at 2.28 Å, -0.70 e"], "bottom": ["3 O on 3 cations at 2.10 Å, -1.32 e", "2 OH on 1 cation at 2.00 Å, -0.67 e", "1 OH on 2 cations at 2.15 Å, -0.68 e", "1 OH on 3 cations at 2.28 Å, -0.70 e"]}, "cell_A": [[5.13, 0.0, 0.0], [0.84, 7.395, 0.0], [0.0, 0.0, 31.9]], "fractional_positions": {"H": "0.5461 0.0395 0.7798; 0.6629 0.4663 0.7764; 0.1372 0.4926 0.7372; 0.9795 0.1189 0.7328; 0.9499 0.3948 0.2671; 0.7910 0.0207 0.2625; 0.2688 0.0485 0.2234; 0.3838 0.4729 0.2202", "O": "0.5139 0.9454 0.7605; 0.7124 0.3644 0.7585; 0.2454 0.5030 0.7129; 0.8848 0.1094 0.7068; 0.7604 0.6417 0.6979; 0.4192 0.1592 0.6769; 0.2644 0.8417 0.6738; 0.9134 0.3592 0.6475; 0.8192 0.8909 0.6409; 0.4322 0.4936 0.6382; 0.3329 0.0102 0.5952; 0.9489 0.6211 0.5911; 0.8564 0.1456 0.5849; 0.4903 0.6661 0.5601; 0.3543 0.3437 0.5570; 0.9964 0.8657 0.5307; 0.8947 0.3888 0.5256; 0.5211 0.0005 0.5202; 0.4081 0.5129 0.4796; 0.0346 0.1247 0.4742; 0.9329 0.6477 0.4691; 0.5749 0.1697 0.4428; 0.4388 0.8473 0.4398; 0.0728 0.3680 0.4149; 0.9803 0.8925 0.4088; 0.5963 0.5034 0.4046; 0.4970 0.0202 0.3616; 0.1099 0.6228 0.3589; 0.0156 0.1545 0.3524; 0.6647 0.6721 0.3261; 0.5098 0.3546 0.3230; 0.1689 0.8721 0.3019; 0.0443 0.4045 0.2930; 0.6839 0.0109 0.2870; 0.2190 0.1503 0.2413; 0.4159 0.5676 0.2393", "Zr": "0.5942 0.9049 0.7007; 0.6174 0.3764 0.6967; 0.0713 0.6271 0.6553; 0.0963 0.0893 0.6440; 0.6734 0.4205 0.5887; 0.6901 0.8788 0.5772; 0.1603 0.1324 0.5379; 0.1679 0.5892 0.5291; 0.7615 0.9239 0.4708; 0.7688 0.3810 0.4619; 0.2390 0.6347 0.4226; 0.2556 0.0932 0.4112; 0.8328 0.4243 0.3559; 0.8579 0.8867 0.3445; 0.3119 0.1376 0.3032; 0.3351 0.6090 0.2991"}}, "run_times": ["a crystal's r²SCAN+rVV10 relaxation in VASP, with steps from PET-MAD (12 atoms): 274 s on 16 vCPUs (AMD EPYC).", "a search of the faces with the learned potential PET-MAD, 5 runs (48 to 60 atoms): 86 to 579 s each on 16 vCPUs (AMD EPYC).", "a film's r²SCAN+rVV10 relaxation in VASP, with steps from PET-MAD, 5 runs (48 to 60 atoms): 616 to 1,514 s each on 16 vCPUs (AMD EPYC, Intel Xeon).", "relaxations with the learned potential PET-MAD, 3 runs (48 to 60 atoms): 33 to 54 s each on 8 vCPUs (AMD EPYC, Intel Xeon).", "a film's single points in VASP, in r²SCAN+rVV10, r²SCAN, PBEsol and the LDA, with Bader's charges by critic2, 2 runs (48 to 60 atoms): 1,017 to 1,695 s each on 16 vCPUs (AMD EPYC, Intel Xeon).", "a film's one-shot HSE06 single point in VASP, after one in r²SCAN+rVV10, 2 runs (48 to 60 atoms): 877 to 999 s each on 16 vCPUs (AMD EPYC, Intel Xeon).", "a crystal's single points in VASP, in r²SCAN+rVV10, r²SCAN, PBEsol and the LDA, with Bader's charges by critic2 (12 atoms): 224 s on 8 vCPUs (AMD EPYC).", "a crystal's one-shot HSE06 single point in VASP, after one in r²SCAN+rVV10, 2 runs (12 atoms): 176 to 197 s each on 8 vCPUs (AMD EPYC).", "a crystal's single points in VASP, in r²SCAN+rVV10, r²SCAN, PBEsol and the LDA, with Bader's charges by critic2 (12 atoms): 179 s on 16 vCPUs (AMD EPYC).", "a film's HSE06 single point in VASP, after one in r²SCAN+rVV10 (48 atoms): 4,345 s on 32 vCPUs (AMD EPYC).", "a crystal's HSE06 single point in VASP, after one in r²SCAN+rVV10 (12 atoms): 1,175 s on 32 vCPUs (AMD EPYC).", "a molecule's r²SCAN+rVV10 relaxation in VASP, and its single points in the other functionals (3 atoms): 457 s on 16 vCPUs (AMD EPYC)."]}